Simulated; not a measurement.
{"formula": "C4H2O4Pb", "space_group": "P2_1/c", "property": "band gap under pressure", "method": {"name": "r²SCAN+rVV10, from cells of slightly less and more volume with the shape and atoms relaxed, at 0 K", "program": "dft", "known_error": "In our tests of r²SCAN on nine mostly stiff crystals without moments, the gap's dE/d ln V was on average 1.0 eV from the measured one and its dE/dP 7 meV per GPa, though a soft crystal's error per GPa can be many times that."}, "notes": ["Its molecules, chains or layers are only weakly bound to one another, so the modulus, and any slope per GPa, is rough.", "The slopes leave out spin–orbit coupling, which can change them.", "The remaining notes are on the crystal's structure and ground state.", "The gap in r²SCAN+rVV10 is typically 20 to 30% too narrow, by our tests."], "caution": "Some of these results are doubtful; see the notes after them.", "values": {"gap_slope_with_pressure_meV_per_GPa": -26.8, "gap_slope_with_log_volume_eV": 0.57, "least_direct_gap_slope_with_log_volume_eV": 0.57, "hydrostatic_bulk_modulus_GPa": 21.1}, "structure": {"cell": {"a": 9.682, "b": 6.851, "c": 8.215, "beta": 110.54}, "sites": [["Pb", "4e", 0.0885, 0.185, 0.3969], ["H", "4e", 0.4342, 0.7238, 0.493], ["H", "4e", 0.516, 0.5681, 0.7763], ["C", "4e", 0.2022, 0.6356, 0.4053], ["C", "4e", 0.301, 0.0468, 0.259], ["C", "4e", 0.3559, 0.6412, 0.5336], ["C", "4e", 0.4021, 0.557, 0.6903], ["O", "4e", 0.1184, 0.721, 0.8951], ["O", "4e", 0.1643, 0.0081, 0.8006], ["O", "4e", 0.1656, 0.068, 0.1592], ["O", "4e", 0.3456, 0.1073, 0.4131]], "relaxed_in": "r²SCAN+rVV10", "starting_structure": "a measured one from the Crystallography Open Database"}, "ground_state": {"method": "r²SCAN+rVV10", "program": "dft", "energy_above_hull_meV_per_atom": 207, "band_gap_eV": 3.42, "band_gap_with_spin_orbit_eV": 3.34, "magnetic_order": "none"}, "notes_on_the_results": {"notes": ["With 2% less and more volume (steps of 0.02 in ln V), and the shape and atoms relaxed, the pressure changes by +0.46 and −0.38 GPa, which is a bulk modulus of 21.1 GPa. Each 1% of volume changes a by 0.40%, b by 0.31% and c by 0.36%, and the angles too.", "The r²SCAN+rVV10 gap changes by −12 meV when squeezed and by +11 meV when stretched, so dE/d ln V is 0.57 eV and dE/dP is −26.8 meV per GPa.", "The gap stays direct, so the least direct gap has nearly the same slope.", "A slope of under 1 eV in the volume is within the method's error, so even its sign is unsure."]}, "run_times": {"this_property": ["r²SCAN+rVV10 relaxation in a fixed cell, 9 runs (44 atoms, 80 k-points): from 21 s (1 step) to 81 s (8 steps) on 16 vCPUs, summing to 6.0 min.", "r²SCAN+rVV10 single point with band energies, 3 runs (44 atoms, 24 k-points, bands at 41 k-points): 13 to 16 s each on 16 vCPUs (AMD EPYC), summing to 44 s.", "Together these used 1.8 vCPU-hours."]}}